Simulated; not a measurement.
{"formula": "YFeSbO6", "space_group": "P312", "property": "effective masses", "method": {"name": "r²SCAN+U without spin–orbit coupling or phonons, as the bare bands' conductivity masses, averaged over each edge's carriers at 300 K", "program": "The DFT code and BoltzTraP2 26.3.1"}, "notes": ["A carrier's mass is the harmonic mean over directions.", "The distance to the next band is the least at one k-point, among the states within 0.1 eV of the edge.", "The masses are averaged over magnetic domains.", "A density-of-states mass is that of one band with both spins which would hold as many carriers.", "The moments are held in their order, which a real crystal may have lost at 300 K. Another order, even of nearly the same energy, can halve or double a heavy mass.", "These masses can depend strongly on the U, and with the same U two codes differed by a quarter in one of our tests. Real carriers in such a crystal may hop as small polarons, which are left out.", "Coordinates of k are in the reciprocal axes of the conventional cell.", "The remaining notes are on the crystal's structure and ground state.", "In our tests on oxides, the gap in r²SCAN with a U missed measured ones by 0.5 eV on average, and was about as often too wide as too narrow.", "r²SCAN+U can choose the wrong magnetic order, or give one to a crystal that really has none."], "caution": "Some of these results are doubtful; see the notes after them.", "values": {"electron_mass_mₑ": 3.4, "electron_masses_by_direction_mₑ": {"in the ab plane": 3.4, "along c": 3.2}, "electron_density_of_states_mass_mₑ": 3.2, "effective_density_of_conduction_states_at_300_K_per_cm3": 1.5e+20, "conduction_bottom_at": "near k = (0.4, 0, 0.5)", "distance_to_the_next_conduction_band_of_its_spin_eV": 4.04, "distance_to_the_conduction_bottom_of_the_other_spin_eV": 1.3, "hole_mass_mₑ": 3.0, "hole_masses_by_direction_mₑ": {"in the ab plane": 2.8, "along c": 3.5}, "hole_density_of_states_mass_mₑ": 2.1, "effective_density_of_valence_states_at_300_K_per_cm3": 7.6e+19, "valence_top_at": "A", "distance_to_the_next_valence_band_of_its_spin_eV": 0.68, "distance_to_the_valence_top_of_the_other_spin_eV": 0.59}, "structure": {"cell": {"a": 5.123, "c": 4.897}, "sites": [["Y", "1a", 0, 0, 0], ["Fe", "1d", "1/3", "2/3", 0.5], ["Sb", "1f", "2/3", "1/3", 0.5], ["O", "6l", 0.0048, 0.3647, 0.279]], "relaxed_in": "r²SCAN+U (U = 2.5 eV on Fe)", "starting_structure": "a calculated one, made by putting other elements into a structure from the Materials Project or the Crystallography Open Database and relaxing it with the learned potential PET-OMat"}, "ground_state": {"method": "r²SCAN+U", "program": "dft", "energy_above_hull_meV_per_atom": 80, "magnetic_order": "ferromagnetic", "kind_of_order_is_decided_in_this_method": false}, "notes_on_the_results": {"notes": ["HSE06 puts the conduction bottom at L, so the electrons' masses may differ from these.", "The gap of these bands, 0.60 eV, is well under HSE06's, 1.74, but HSE06 can overstate the gaps of such compounds, so either may be the nearer.", "The real crystal may be a metal, without these band edges.", "The remaining notes are on the crystal's structure and ground state.", "The magnetic order is undecided, since the lowest states are too close to rank with confidence.", "A distortion to a lower symmetry strains the crystal by up to 2.8% and shifts atoms by up to 0.08 Å, which is averaged out in the structure that is given."], "on_the_method": {"known_error": "We have no test on magnets or on bands as narrow as its electrons', whose masses depend strongly on the functional and the U, and whose real carriers often hop as small polarons."}}, "run_times": {"this_property": ["r²SCAN+U single point with band energies, 6 runs (9 atoms, 360 k-points, spin-polarised): from 13 s (bands at 1 k-point) to 32 s (bands at 320 k-points) on 16 vCPUs (AMD EPYC), summing to 2.3 min.", "BoltzTraP2, band interpolation and Boltzmann transport (9 atoms, 2 bands, 472 irreducible k-points): 10 s on 4 vCPUs (AMD EPYC).", "Together these used 37 vCPU-minutes."]}}